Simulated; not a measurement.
{"material": "amorphous Al₃₅Ti₇Te₅₈ oxide", "nominal_atomic_percent": {"Al": 12.39, "O": 64.6, "Te": 20.53, "Ti": 2.48}, "how_its_cells_were_made": "The learned potential PET-MAD-S 1.6 cooled 6 melts of about 98 atoms (starting temperature 2900 to 3400 K) at 64 to 75 K/ps, with its pressure corrected to DFT's, to 45% of their starting temperature, and then to 300 K in a few ps. VASP, in r²SCAN+rVV10 without spin, then relaxed each glass's atoms and volume at 0 K. Springs kept the hot anions from pairing. So fast a quench leaves more disorder than a real glass has, and the composition may really crystallise or unmix.", "cell": "Number 5 of 6. One cell's values scatter about the glass's.", "atoms_in_the_cell": {"Al": 12, "O": 62, "Te": 20, "Ti": 2}, "structure": {"method": "A learned potential's quench, last relaxed in r²SCAN+rVV10 by our DFT code.", "cubic_cell_side_angstrom": 11.191, "positions_angstrom": {"Al": [[3.37, 10.66, 6.4], [7.2, 5.05, 10.31], [0.38, 5.43, 2.64], [10.8, 10.63, 1.5], [0.36, 5.71, 8.84], [6.34, 2.67, 9.09], [0.42, 2.41, 1.73], [5.03, 1.51, 6.81], [2.96, 2.12, 4.32], [5.68, 2.22, 0.52], [9.4, 7.43, 9.04], [4.04, 0.73, 9.47]], "O": [[2.64, 6.42, 6.4], [6.67, 7.97, 4.47], [9.58, 0.18, 7.41], [10.39, 6.55, 1.96], [6.06, 5.26, 3.92], [3.5, 4.26, 0.54], [7.74, 1.67, 8.39], [0.49, 9.37, 8.61], [9.38, 8.18, 4.02], [0.13, 5.0, 4.31], [1.68, 7.02, 8.78], [4.38, 0.14, 7.82], [7.21, 9.57, 2.32], [0.67, 10.25, 0.15], [3.13, 10.76, 10.44], [0.69, 0.68, 8.72], [5.73, 6.13, 10.52], [7.93, 5.57, 5.9], [4.54, 8.51, 10.87], [6.61, 0.93, 6.11], [7.68, 4.08, 8.82], [1.49, 2.73, 5.26], [3.77, 3.71, 4.05], [4.97, 10.37, 1.69], [6.48, 8.21, 6.94], [10.23, 1.14, 1.46], [2.54, 8.83, 1.45], [2.91, 9.12, 7.37], [3.66, 1.3, 5.76], [10.48, 6.75, 7.85], [1.2, 8.33, 4.17], [9.78, 2.1, 10.03], [4.09, 7.75, 3.64], [5.74, 3.25, 2.11], [1.22, 5.15, 10.41], [7.02, 8.61, 11.13], [10.2, 4.61, 9.49], [6.84, 1.1, 1.47], [9.77, 9.24, 1.46], [3.99, 0.94, 3.32], [0.51, 10.68, 3.01], [8.36, 0.69, 3.5], [1.08, 4.51, 7.63], [1.96, 6.13, 2.42], [1.9, 2.06, 2.7], [1.26, 1.8, 0.26], [3.64, 5.06, 8.9], [5.31, 2.93, 7.7], [7.79, 6.7, 9.34], [4.63, 9.8, 5.39], [2.93, 2.08, 9.18], [10.33, 6.98, 10.5], [4.0, 1.73, 0.7], [8.14, 9.99, 5.71], [1.8, 10.74, 5.43], [11.15, 4.13, 1.49], [8.38, 3.47, 4.14], [5.6, 1.29, 10.04], [9.02, 9.1, 8.67], [10.58, 2.42, 3.45], [8.48, 5.12, 0.36], [6.32, 3.53, 10.7]], "Te": [[4.64, 4.63, 2.66], [7.59, 11.04, 7.32], [8.93, 7.81, 2.25], [2.15, 9.21, 10.76], [2.89, 4.71, 7.14], [10.3, 10.62, 9.09], [0.31, 9.93, 4.7], [6.12, 7.76, 9.62], [4.99, 7.97, 5.5], [6.97, 4.18, 5.22], [8.09, 8.05, 5.82], [10.96, 3.38, 5.11], [3.03, 5.68, 10.67], [5.61, 8.6, 1.33], [1.34, 8.06, 7.28], [6.42, 0.0, 3.0], [1.13, 2.3, 9.64], [9.26, 3.04, 8.53], [8.76, 2.2, 2.48], [2.98, 0.66, 1.76]], "Ti": [[10.19, 5.35, 0.09], [2.44, 7.77, 2.94]]}}, "density": {"method": "The volume that VASP's r²SCAN+rVV10 gave after the learned potential's quench.", "known_error": "It was 4% from the measured density (root mean square) in 45 oxide glasses and dense films.", "g_per_cm3": 4.7}, "thermal_conductivity": {"method": "Calculated by the harmonic theory of Allen and Feldman, in r²SCAN+rVV10 without spin, by our plane-wave PAW DFT code. That relaxed the cell's atoms again at its volume, to 0.003 eV/Å, and found its force constants by perturbation theory, at 500 eV and Γ. They were interpolated to 4×4×4 wavevectors, with the long-ranged forces of the Born charges. A mode's diffusivity sums its couplings to the others by the heat flux, and we gave that sum's delta function a Gaussian's standard deviation of 1.2 meV, which is four spacings of the lower half of the modes. The modes have Bose–Einstein statistics, and the structure is frozen at every temperature. Anharmonicity, the long free paths of sound waves, any electrons' heat and a film's interfaces are left out.", "known_error": "It usually reads low, and it failed its check on films. For about 55 bulk oxide glasses at room temperature, it gave a median 0.8 of the measured value, and 0.65 to 1.1 for eight in ten. About a quarter of those were measured as diffusivities, which we multiplied by our own heat capacities. For 19 oxide and nitride films the median was 0.8 too, but that range was 0.5 to 1.6, and it predicted the changes between one laboratory's films no better than assuming none. In–Zn and In–Ga–Zn oxides read 0.45 to 0.75, and no oxide of Hf or Zr could be checked. Other temperatures are nearly unchecked, and the cold values can be much lower still, as Si₃N₄'s was at 100 K.", "at_300_k_w_per_m_k": 0.549, "along_x_y_and_z_at_300_k_w_per_m_k": [0.629, 0.56, 0.457], "by_temperature_w_per_m_k": {"100 K": 0.291, "150 K": 0.389, "200 K": 0.459, "250 K": 0.511, "300 K": 0.549, "400 K": 0.598, "500 K": 0.627, "600 K": 0.645}}, "dielectric_response": {"method": "Perturbation theory in r²SCAN+rVV10 by our DFT code, on a shifted 2×2×2 mesh, with the ions' part from the harmonic modes at Γ. One soft mode can dominate that part in a cell.", "known_error": "These weren't themselves checked against measurements. In 356 oxide cells both constants were a median 2% above those of a method in VASP, whose static constant erred by about 25% against measured oxides. That one was 1.6 to 1.8 times too high for five of nine films with much La or Zr, and only 0.4 to 0.6 of the four highest measured constants, those of Nb₂O₅, SrTa₂O₆, LaLuO₃ and a bismuth borate.", "electronic_dielectric_constant": 3.85, "static_dielectric_constant": 13.5, "mean_born_charges_e": {"Al": 3.06, "O": -2.01, "Te": 3.97, "Ti": 4.16}}, "run_times": ["r²SCAN+rVV10 relaxation, perturbation theory with a field and Allen–Feldman sums in our DFT code (96 atoms): 518 s on 16 vCPUs (AMD EPYC)."]}